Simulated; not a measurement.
{"formula": "Bi2PdZrO6", "space_group": "C2", "property": "point defect", "of": {"defect": "Al on Zr's site"}, "method": {"name": "HSE06 supercell at one k-point, with the atoms held where r²SCAN left them after a search in PBEsol, and corrected for its size", "program": "VASP 6.6.1, with our DFT code for the band gap and the permittivities, and pydefect 0.10.1 for the correction"}, "notes": ["Charges from +1 to −1 were calculated, in a supercell of 60 atoms whose images lie 10.0 Å apart. There, at one mean-value k-point, away from Γ, VASP relaxed ten defect structures with PBEsol, and then, with r²SCAN, the best at each charge that the defect held. A relaxation stops, often at its first step in the second functional, once it is predicted to gain under 4 meV more in the first or 8 meV in the second, and that gain is counted. One that runs out of steps may have up to 50 meV left. The size correction (after Kumagai and Oba) uses a static permittivity of 28 to 106 by axis.", "Only the nearest neighbours are listed, so longer bonds may be left out.", "In such a compound of Bi and Pd, HSE06's gap may be too wide as well as too narrow, and the levels' depths err with it.", "The remaining notes are on the crystal's structure and ground state.", "In our tests on compounds of Rh, Ir, Pd, Pt or Au with oxygen or a halogen, the gap in r²SCAN was typically 30 to 50% narrower than HSE06's, which may itself be too wide."], "caution": "Some of these results are doubtful; see the notes after them.", "structure": {"cell": {"a": 10.788, "b": 5.558, "c": 5.013, "beta": 109.64}, "sites": [["Bi", "4c", 0.2418, 0, 0.7317], ["Pd", "2a", 0, 0.9525, 0], ["Zr", "2b", 0, 0.4407, 0.5], ["O", "4c", 0.0864, 0.6979, 0.3004], ["O", "4c", 0.0894, 0.1953, 0.3003], ["O", "4c", 0.181, 0.3901, 0.813]], "relaxed_in": "r²SCAN", "starting_structure": "a calculated one from the Alexandria database"}, "values": {"host_band_gap_eV": 2.62, "stable_charges": null, "transition_levels": [{"charges": "0/-1", "above_valence_band_eV": null, "below_conduction_band_eV": null}]}, "ground_state": {"method": "r²SCAN", "program": "our DFT code", "energy_above_hull_meV_per_atom": 109, "magnetic_order": "none"}, "notes_on_the_results": {"notes": ["VASP then ran HSE06 on two of the defect's structures and on the perfect cell, with the atoms held. Those are the states that were stable in r²SCAN or might become so, and the hybrid hasn't tested any other charge. The valence-band top is the perfect cell's highest level, moved by r²SCAN's step from its k-point to the true top, and the gap of 2.6 eV is HSE06's by our DFT code. These values leave out spin–orbit coupling, which narrows the ground state's gap by 0.09 eV.", "The study in r²SCAN has these doubts. A hole traps itself beside it by 0.23 eV, and in the perfect crystal by perhaps 0.19 eV, so the defect hardly binds it, and the energy and levels at a charge of 0 aren't counted. The hybrid ran only on its structures, so a level beside a charge of 0 isn't settled here either.", "A carrier is widely spread in the hybrid. In so small a cell its exchange with itself and the size correction then make its level too deep, so that isn't settled. In our tests such acceptors came out 0.15 to 0.35 eV deeper than measured.", "As the Fermi level rises through the gap, the defect's charge seems to go from 0 to −1. (0/−1) isn't settled, and came out 0.17 eV above the valence-band top and 2.45 eV below the conduction-band bottom. No positive state was found to be stable in the gap (but no starting structure put a second hole into the first one's distortion).", "Counting from the valence-band top, the study from r²SCAN's energies, in the same gap, has (0/−1) at 0.23 eV. That study's energy at a charge of 0 isn't plain r²SCAN's, whose self-interaction tends to spread a carrier. The trapped hole's energy is taken from its orbital, as calculated in the same structure without that carrier. Not all of that study's levels are settled.", "At a charge of −1, it has 6 O at 1.91 to 1.98 Å, where Zr had 6 O at 2.07 to 2.13 Å. At a charge of 0, with one unpaired electron and 56% of the atoms' spin on one Pd and one O, it has 6 O at 1.90 to 2.00 Å, where Zr had 6 O at 2.07 to 2.13 Å.", "At a charge of 0 a carrier has a wide orbital, which in so small a cell gains up to 0.15 eV too much by exchange with itself, so it may be bound that much less."], "on_the_method": {"known_error": "Only two deep acceptors' levels were checked, which were 0.06 and 0.13 eV deeper than measured."}}, "run_times": {"this_property": ["Our DFT code, r²SCAN single point (10 atoms, 72 k-points): 8 s on 4 vCPUs (Intel Xeon).", "Our DFT code, HSE06 single point with band energies (10 atoms, 135 k-points, bands at 6 k-points): 1.9 min on 16 vCPUs (AMD EPYC).", "Our DFT code, r²SCAN single point with band energies (10 atoms, 135 k-points, bands at 4 k-points): 17 s on 4 vCPUs (Intel Xeon).", "Our DFT code, r²SCAN DFPT Γ-point phonons, permittivity and Born charges with their ground state (10 atoms, 120 k-points, further k-points of its own for the field's response): 79 s on 16 vCPUs (AMD EPYC).", "Our DFT code, r²SCAN DFPT Γ-point phonons with their ground state (10 atoms, 480 k-points): 2.1 min on 16 vCPUs (Intel Xeon).", "pydefect, finite-size charge corrections, 14 runs: 2 to 3 s each on 4 vCPUs (AMD EPYC), summing to 33 s.", "Its runs, timed or not, include those on the perfect crystal, and the semilocal search for the defect's structures."]}}